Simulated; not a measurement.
{"formula": "ScAu3", "space_group": "Pmmn", "property": "electric field gradients and quadrupole couplings", "method": {"name": "r²SCAN", "program": "dft", "known_error": "These runs use's own PAW data, which differ from the ground state's."}, "notes": ["The gradients are for atoms at rest. Vzz is the tensor's principal value of largest size. A coupling is the size of eQVzz/h, for the isotope's tabulated quadrupole moment Q (Stone, IAEA, INDC(NDS)-0833, 2021). A site's number counts its element's sites in the structure's order.", "Spin–orbit coupling is left out, which can move the gradients at and beside Au. In our tests it moved some heavy elements' by next to nothing, and Bi's in Bi₂Se₃ by over half."], "caution": "Some of these results are doubtful; see the notes after them.", "structure": {"origin_choice": 2, "cell": {"a": 4.854, "b": 5.893, "c": 5.017}, "sites": [["Sc", "2a", 0.25, 0.25, 0.1545], ["Au", "2b", 0.25, 0.75, 0.1563], ["Au", "4e", 0.25, 0.502, 0.6619]], "relaxed_in": "r²SCAN", "starting_structure": "a calculated one from the Materials Cloud three-dimensional crystals database, as copied in the data set Massive Atomic Diversity"}, "values": {"sites": {"Sc": {"Vzz_1e21_V_per_m2": 0.64, "asymmetry": 0.49, "isotope": "45Sc", "quadrupole_coupling_size_MHz": 3.43, "highest_NQR_line_MHz": 0.717}, "Au1": {"Vzz_1e21_V_per_m2": -11.5, "asymmetry": 0.49, "Vzz_axis": "along c", "isotope": "197Au", "quadrupole_coupling_size_MHz": 152, "highest_NQR_line_MHz": 79.1}, "Au2": {"Vzz_1e21_V_per_m2": -2.8, "asymmetry": 0.94, "Vzz_axis": "along its bonds to Au and Sc", "isotope": "197Au", "quadrupole_coupling_size_MHz": 37.0, "highest_NQR_line_MHz": 21.0}}}, "ground_state": {"method": "r²SCAN", "program": "dft", "energy_above_hull_meV_per_atom": 10, "magnetic_order": "none"}, "notes_on_the_results": {"notes": ["By Löwdin's projections in the DFT code, Au1's d orbitals hold 9.68 electrons, and dxy + dx²−y² − (dxz + dyz)/2 − dz² is −0.01, with z along the axis of Vzz; Au2's d orbitals hold 9.68 electrons, and dxy + dx²−y² − (dxz + dyz)/2 − dz² is +0.02, with z along the axis of Vzz. These counts move charge from anions to cations, so they compare only between sites with like neighbours, and to about 0.03 electron. A positive imbalance makes Vzz more positive, but uneven p orbitals, which aren't counted, often outweigh it.", "The gradient at Au1 and Au2 is less sure than the known error says. Those of linear gold(I) were 11 to 38% too small, and those of square-planar gold(III) up to 1.9 mm/s off, most of all where the measured one is near zero.", "At Sc, a coarser mesh of k-points may change the gradient by up to a quarter, or by 0.04 × 10²¹ V/m² where it is small.", "Where the asymmetry is near 1, Vzz's sign and axis say little.", "The remaining notes are on the crystal's structure and ground state.", "Learned potentials relaxed some other structures of this formula and put them higher, and DFT didn't calculate them, so one may still be lower."]}, "run_times": {"this_property": ["r²SCAN single point with electric field gradients (8 atoms, 2,640 k-points): 2.4 min on 4 vCPUs (Intel Xeon).", "r²SCAN single point with electric field gradients on a coarser k-mesh as a check (8 atoms, 1,296 k-points): 86 s on 4 vCPUs (Intel Xeon).", "r²SCAN single point (8 atoms, 588 k-points): 15 s on 4 vCPUs (AMD EPYC).", "Together these used 16 vCPU-minutes."]}}